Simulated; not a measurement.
{"formula": "Yb2Ti2O7", "space_group": "Fd-3m", "property": "relaxed structure and ground state", "method": {"name": "LDA", "program": "dft", "in_general": "The crystal is relaxed with density functional theory in a plane-wave PAW code, using LDA, the local density approximation, with spin. DFT starts from a learned potential's guess (PET-MAD or PET-OMat) where that lies near the starting structure, and from the starting structure too where the guess goes far. A few collinear magnetic orders are tried wherever a moment survives, and the relaxation keeps the starting symmetry unless such an order lowers it. All this is at 0 K, for perfectly ordered crystals, without zero-point energy, spin–orbit coupling, a Hubbard U or long-range dispersion forces.", "caveats": ["The ground state's runs didn't search the filling of the open d or f shell, so a state of lower energy, perhaps with a gap, may have been missed.", "Its PAW files were made for PBE, and in tests two programs' LDA formation energies typically differed by 0.01 eV per atom, and by 0.02 in oxides."]}, "notes": ["Yb's 4f electrons are in the valence. Functionals often place such levels poorly, and we haven't tested LDA on them."], "structure": {"origin_choice": 2, "cell": {"a": 9.896}, "sites": [["Yb", "16c", 0, 0, 0], ["Ti", "16d", 0.5, 0.5, 0.5], ["O", "8a", 0.125, 0.125, 0.125], ["O", "48f", 0.4182, 0.125, 0.125]], "relaxed_in": "LDA", "starting_structure": "a measured one from the Crystallography Open Database", "before_relaxation": {"space_group": "Fd-3m", "origin_choice": 2, "cell": {"a": 10.034}, "sites": [["Yb", "16c", 0, 0, 0], ["Ti", "16d", 0.5, 0.5, 0.5], ["O", "8a", 0.125, 0.125, 0.125], ["O", "48f", 0.419, 0.125, 0.125]]}}, "values": {"volume_Å3_per_atom": 11.01, "density_g_per_cm3": 7.59, "formation_energy_eV_per_atom": -3.417, "band_gap_eV": 0.0, "magnetic_order": "ferromagnetic", "net_spin_moment_μB_per_formula_unit": 2.0, "largest_atomic_spin_moment_μB": 0.77}, "measured": ["Measured at 293 K: a = 10.034 Å (Uno et al., Journal of the Ceramic Society of Japan 126, 341, 2018; COD 1549366). The relaxed volume is 4.1% smaller. In the measured cell, the relaxed fractional coordinates put every atom within 0.01 Å of its measured place."], "notes_on_the_results": {"notes": ["Relaxed Yb₂Ti₂O₇: space group Fd-3m, 22 atoms in the primitive cell, 11.01 Å³ per atom, 7.59 g/cm³", "Neighbours: Yb has 8 O (2 at 2.14 and 6 at 2.41 Å, the nearest two 180° apart). Ti has 6 O at 1.93 Å [TiO₆ octahedron, angles 83 to 97°]. O1 has 4 Yb at 2.14 Å. O2 has 2 Ti at 1.93 Å (130° apart) and 2 Yb at 2.41 Å. The shortest Yb–Yb distance is 3.50 Å, Yb–Ti 3.50 Å and Ti–Ti 3.50 Å.", "Formation energy: −3.417 eV per atom, from fcc Yb (space group Fm-3m), ω-Ti (space group P6/mmm; LDA puts this form 24 meV per atom lower than hcp Ti) and O₂ molecules.", "Magnetism: ferromagnetic, with a net moment of 2.00 μB per formula unit (μ₀M = 0.192 T). The moments within atomic spheres, whose radii are about 0.4 of each atom's shortest bond and so grow with it, are Yb 0.77, O1 0.13, O2 0.05 μB.", "This is the lowest state found from 15 collinear starts. On the structure relaxed from parallel spins, rougher runs with fewer k-points give the states these energies in meV per Yb, by the share of Yb–Yb pairs that are opposed: parallel, 0; 1/4 at 3.50 Å and half at 6.06 Å, +11.4; 1/3 at 3.50 Å and 2/3 at 6.06 Å, +14.3; 2/3 at 3.50 Å and 2/3 at 6.06 Å, +29. With each relaxed and with the full k-points, the best other state lies 11.5 meV per Yb higher. The list leaves out further states, from +31 up.", "Band gap (LDA): none, so it is a metal. The density of states at the Fermi level, averaged over about 0.1 eV, is 0.97 per eV per atom. Its spin polarisation is 100%, in favour of the minority spin. It is a half-metal: the majority spin has a gap of 2.57 eV, with the Fermi level 0.21 eV above the gap's lower edge."]}, "run_times": {"this_calculation": ["LDA single point, 17 runs (22 atoms): from 5 s (5×5×5 k-mesh, light settings) to 74 s (4×4×4 k-mesh, spin-polarised, light settings) on 4 vCPUs (AMD EPYC), summing to 10 min.", "LDA single point, 6 runs (spin-polarised): from 20 s (22 atoms, 8×8×8 k-mesh) to 13 min (44 atoms, 256 k-points) on 16 vCPUs, summing to 23 min.", "LDA relaxation, 2 runs (spin-polarised): 40 s (22 atoms, 6×6×6 k-mesh, 6 steps) and 8.0 min (44 atoms, 256 k-points, 4 steps) on 16 vCPUs (AMD EPYC).", "LDA single point with band energies, 2 runs (22 atoms, 8×8×8 k-mesh, spin-polarised): 29 s (bands at 2 k-points) and 45 s (bands at 45 k-points) on 16 vCPUs.", "Together these used 9.4 vCPU-hours."]}}